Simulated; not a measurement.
{"formula": "La3Fe13B2", "space_group": "P6/mmm", "property": "electric field gradients and quadrupole couplings", "method": {"name": "r²SCAN", "program": "dft", "known_error": "In our tests on 74 crystals, none a known magnet or with a U, 83 quadrupole couplings lay typically 10% from the measured ones, but small ones can be far off, and in four salts with nearly degenerate d orbitals Fe's Mössbauer splittings were mostly 1.6 to 3 times too large."}, "notes": ["The gradients are for atoms at rest. Vzz is the tensor's principal value of largest size. A coupling is the size of eQVzz/h, for the isotope's tabulated quadrupole moment Q (Stone, IAEA, INDC(NDS)-0833, 2021). A site's number counts its element's sites in the structure's order.", "The gradients are those of the magnetic state, whose order, uneven filling of the orbitals or slight distortion can give a site a gradient or an asymmetry that the structure's symmetry forbids. Where it makes a site's atoms differ, the largest is given. An NQR line leaves out the hyperfine field of that order, which would split it.", "The remaining notes are on the crystal's structure and ground state.", "r²SCAN puts the magnetic metals Cr, Fe and Co too low in energy beside many of their compounds, so one that has been made can seem unstable, most of all where that element is among its competing phases.", "r²SCAN can give a metal moments that are too large, or that the real one lacks, and can choose the wrong order."], "caution": "Some of these results are doubtful; see the notes after them.", "values": {"sites": {"La1": {"Vzz_1e21_V_per_m2": 20.3, "asymmetry": 0.0, "isotope": "139La", "quadrupole_coupling_size_MHz": 101, "highest_NQR_line_MHz": 21.7}, "La2": {"Vzz_1e21_V_per_m2": 5.28, "asymmetry": 0.0, "isotope": "139La", "quadrupole_coupling_size_MHz": 26.3, "highest_NQR_line_MHz": 5.64}, "Fe1": {"Vzz_1e21_V_per_m2": 6.37, "asymmetry": 0.86}, "Fe2": {"Vzz_1e21_V_per_m2": -9.57, "asymmetry": 0.0}, "Fe3": {"Vzz_1e21_V_per_m2": 7.28, "asymmetry": 0.84}, "B": {"Vzz_1e21_V_per_m2": -0.43, "asymmetry": 0.0, "Vzz_axis": "along c", "isotope": "11B", "quadrupole_coupling_size_MHz": 0.425, "highest_NQR_line_MHz": 0.212}}}, "structure": {"cell": {"a": 5.209, "c": 11.163}, "sites": [["La", "1a", 0, 0, 0], ["La", "2e", 0, 0, 0.3278], ["Fe", "3g", 0.5, 0, 0.5], ["Fe", "4h", "1/3", "2/3", 0.3157], ["Fe", "6i", 0.5, 0, 0.1345], ["B", "2c", "1/3", "2/3", 0]], "relaxed_in": "r²SCAN", "starting_structure": "a guess, made by putting other elements into another crystal's structure, and relaxing or resizing it with learned potentials"}, "ground_state": {"method": "r²SCAN", "program": "dft", "energy_above_hull_meV_per_atom": 110, "magnetic_order": "ferromagnetic"}, "notes_on_the_results": {"notes": ["By Löwdin's projections, B's p orbital along the axis of Vzz holds 1.03 electrons, and the two across it 0.93 each on average. These counts move charge from anions to cations, so they compare only between sites with like neighbours, and to about 0.03 electron. In our tests an imbalance of under 0.2 electron followed the gradient poorly.", "At La1, La2, Fe1, Fe2 and Fe3, a coarser mesh of k-points may change the gradient by up to a quarter, or by 0.04 × 10²¹ V/m² where it is small.", "Where the asymmetry is near 1, Vzz's sign and axis say little."]}, "run_times": {"this_property": ["r²SCAN single point with electric field gradients, 2 runs (18 atoms, spin-polarised): 65 s (500 k-points) and 82 s (864 k-points) on 16 vCPUs (Intel Xeon).", "r²SCAN single point (18 atoms, 600 k-points, spin-polarised): 1.7 min on 16 vCPUs (Intel Xeon).", "Together these used 66 vCPU-minutes."]}}